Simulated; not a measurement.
{"formula": "Ta3N5", "space_group": "Cmcm", "property": "the optical frequencies, with the atoms that move in each", "method": {"name": "lattice dynamics at Γ, starting from the crystal as relaxed in PBEsol", "program": "our DFT code", "run_in": "PBEsol", "as_run": ["Our DFT code calculated the vibrations at Γ by perturbation theory in PBEsol, for the relaxed crystal."], "in_general": "The harmonic frequencies at the zone centre of the primitive cell are calculated in the ground state's own method and magnetic order, for a metal or an insulator. They leave out the longitudinal shift, anharmonicity and the rest of the zone, so they can't show that a crystal is stable. Against 15 or more crystals' measurements, r²SCAN's and HSE06's highest frequency was typically 2 or 3% off, more if soft. Our DFT code gives the force constants, or VASP the forces on displaced atoms, from which our own scripts take them. The scripts impose the crystal's symmetry and the acoustic sum rule, and find the modes."}, "notes": ["Our DFT code calculated the vibrations at Γ by perturbation theory in PBEsol, for the relaxed crystal."], "values": {"lowest_optical_vibration_at_Γ_in_cm⁻¹": 84, "highest_vibration_at_Γ_without_the_longitudinal_shift_in_cm⁻¹": 884}, "structure": {"cell": {"a": 3.878, "b": 10.214, "c": 10.236}, "sites": [["Ta", "4c", 0, 0.1988, 0.25], ["Ta", "8f", 0, 0.1337, 0.5593], ["N", "4c", 0, 0.7642, 0.25], ["N", "8f", 0, 0.047, 0.12], ["N", "8f", 0, 0.3087, 0.0733]], "relaxed_in": "PBEsol", "starting_structure": "a measured one from the Crystallography Open Database"}, "notes_on_the_results": {"notes": ["Optical vibrations at Γ in cm⁻¹, each with the element that has the largest share of its kinetic energy: 84 (93% Ta), 86 (95% Ta), 89 (93% Ta), 98 (99% Ta), 106 (97% Ta), 118 (99% Ta), 119 (99% Ta), 124 (97% Ta), 138 (99% Ta), 156 (95% Ta), 168 (91% Ta), 173 (100% N), 182 (97% Ta), 198 (96% Ta), 229 (98% Ta), 237 (95% N), 266 (97% Ta), 268 (95% N), 277 (88% N), 289 (94% N), 324 (91% N), 333 (94% N), 392 (96% N), 398 (96% N), 469 (96% N), 469 (94% N), 496 (98% N), 509 (98% N), 514 (97% N), 517 (100% N), 542 (97% N), 544 (97% N), 549 (97% N), 579 (99% N), 588 (98% N), 598 (99% N), 607 (100% N), 679 (96% N), 684 (99% N), 695 (99% N), 731 (99% N), 771 (99% N), 840 (98% N), 851 (99% N), 884 (100% N). In a polar crystal these are the transverse frequencies.", "Each element's frequency in cm⁻¹, if one of its atoms moved in every primitive cell, all in step, with the other atoms held, as a root mean square over sites and directions: Ta 171 and N 554. That leaves out the forces between an atom and its own copies, the nearest 3.9 Å away, so an atom that moved alone could be far faster. The root mean square of all the frequencies at Γ, with the three acoustic ones as zero, is 450 cm⁻¹."]}, "run_times": {"this_calculation": ["Our DFT code, PBEsol DFPT Γ-point phonons with their ground state (16 atoms, 108 k-points): 65 s on 16 vCPUs (AMD EPYC)."]}}